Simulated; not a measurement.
{"material": "amorphous Be₀.₇In₀.₃O₁.₁₅ on Si", "family": "amorphous insulators on silicon, germanium and other cubic channels", "design": {"channel": "Si", "host": "Be", "guest": "In", "share": 0.3, "nitrogen": 0}, "what": "one periodic stack of amorphous Be₀.₇In₀.₃O₁.₁₅ and Si(001), with two interfaces", "formula": "Be51In22O100Si88", "method": "A stack is periodic, with two abrupt interfaces on Si(001), and has no native oxide, interlayer, hydrogen or fixed charge. The insulator has just enough extra anions to take the electrons of the faces' cut bonds. The insulator was melted and quenched between the faces by the learned potential PET-MAD, with every mass set to 25 u, under restraints that keep the channel whole, its back bonds free of anions, the anions apart and the film unpolarised. Then r²SCAN relaxed it for up to about eight steps at one k-point, with the channel's inner planes held, and lined up the two sides by the potentials at their atoms. The insulator's edges are medians over 6 cells of the glass alone, which PET-MAD quenched and r²SCAN relaxed. They are from PBE0 with 1/ε∞ of exact exchange, in one snapshot of PET-MAD's zero-point and 300 K vibrations. The channel's edges are HSE06's at r²SCAN's lattice, with the valence edge raised as spin–orbit coupling raises r²SCAN's. The code is our DFT code, but for the channel's lattice and spin–orbit shift and the glass's ε∞, which are VASP's.", "check_against_measurements": {"summary": "This method failed its check, against internal photoemission from one group on 12 channels and photoemission from seven groups on silicon. Between channels, a change in the insulator's conduction edge over the channel's valence edge was 0.68 eV off (root mean square), where 0.5 was allowed and predicting no change gives 0.70. A change of insulator was 0.69 eV off for electrons, against 0.64, and 0.87 for holes, against 0.92. Without silica, both were about twice as far off as predicting no change. Against internal photoemission, the conduction edges of insulators other than silica lay 0.5 eV too low on silicon, on average, and 0.5 eV too high on germanium. Barriers for holes were 0.7 eV too high on average, and Al₂O₃'s and HfO₂'s on silicon 0.9 to 2.3 eV too high. Nine of the alloy channels weren't compared, SiGe among them. The channel's gap, which the barrier for electrons subtracts, is unchecked, as are the density, the permittivity and the bonds.", "properties": {}}, "caveats": ["The potential feels no long-range field, and it sets where the ions near the interface end up, and so the interface's dipole. Melting eight pairs again in r²SCAN moved their mean barriers by up to 0.7 eV, and the standard errors leave that out.", "A stack has a gap if r²SCAN gives it over 0.3 eV at its one k-point. The others are averaged in, and the mean is unsound if they are the majority.", "By our own rule, a cell is partly crystallised if its cations' strongest Bragg peak is over half a perfect crystal's. Glassy ones have 0.15 to 0.4 of it, and some lie between.", "The hybrid's gaps of these glasses can miss those of real films by about 2 eV either way. Silica's is 9.9 eV against a measured 8.9 (Afanas'ev and Stesmans, 2000)."], "this_stack": {"electron_barrier_ev": null, "hole_barrier_ev": null, "r2scan_gap_at_one_k_point_ev": 0.048}, "mean_of_all_stacks": {"electron_barrier_ev": null, "hole_barrier_ev": null, "percent_with_a_gap": 0.0}, "partly_crystallised": false, "strongest_bragg_peak_of_the_cations": 0.179, "mean_atom_of_the_channel_faces": {"bonds_to_insulator_anions": 2.062, "bonds_to_insulator_cations": 0.0, "bonds_along_the_face": 0.0, "share_with_under_four_bonds": 0.0}, "largest_force_left_ev_angstrom": 0.151, "quench_ps": 15.3, "structure_from_learned_potential": {"lattice_angstrom": [[10.88, 0.0, 0.0], [0.0, 10.88, 0.0], [0.0, 0.0, 31.896]], "sites_fractional": [["Si", 0.998, 0.9801, 0.4314], ["Si", 0.2489, 0.2772, 0.4431], ["Si", 0.0242, 0.5341, 0.4228], ["Si", 0.2452, 0.7245, 0.4258], ["Si", 0.5344, 0.0497, 0.4316], ["Si", 0.765, 0.2326, 0.4243], ["Si", 0.4732, 0.4682, 0.4299], ["Si", 0.7697, 0.7941, 0.4277], ["Si", 0.1342, 0.3804, 0.385], ["Si", 0.3724, 0.1424, 0.3894], ["Si", 0.1354, 0.8745, 0.3862], ["Si", 0.3827, 0.6157, 0.3838], ["Si", 0.6301, 0.3723, 0.3875], ["Si", 0.8951, 0.1186, 0.3828], ["Si", 0.6251, 0.8939, 0.3859], ["Si", 0.8725, 0.6405, 0.3852], ["Si", 0.0079, 0.256, 0.3418], ["Si", 0.2575, 0.0056, 0.3441], ["Si", 0.0041, 0.7557, 0.3416], ["Si", 0.2528, 0.5011, 0.3402], ["Si", 0.5022, 0.2513, 0.3427], ["Si", 0.755, 0.0051, 0.3409], ["Si", 0.504, 0.7548, 0.3435], ["Si", 0.7502, 0.5041, 0.3437], ["Si", 0.125, 0.125, 0.2985], ["Si", 0.375, 0.375, 0.2985], ["Si", 0.125, 0.625, 0.2985], ["Si", 0.375, 0.875, 0.2985], ["Si", 0.625, 0.125, 0.2985], ["Si", 0.875, 0.375, 0.2985], ["Si", 0.625, 0.625, 0.2985], ["Si", 0.875, 0.875, 0.2985], ["Si", 0.0, 0.0, 0.2558], ["Si", 0.25, 0.25, 0.2558], ["Si", 0.0, 0.5, 0.2558], ["Si", 0.25, 0.75, 0.2558], ["Si", 0.5, 0.0, 0.2558], ["Si", 0.75, 0.25, 0.2558], ["Si", 0.5, 0.5, 0.2558], ["Si", 0.75, 0.75, 0.2558], ["Si", 0.125, 0.375, 0.2132], ["Si", 0.375, 0.125, 0.2132], ["Si", 0.125, 0.875, 0.2132], ["Si", 0.375, 0.625, 0.2132], ["Si", 0.625, 0.375, 0.2132], ["Si", 0.875, 0.125, 0.2132], ["Si", 0.625, 0.875, 0.2132], ["Si", 0.875, 0.625, 0.2132], ["Si", 0.0, 0.25, 0.1705], ["Si", 0.25, 0.0, 0.1705], ["Si", 0.0, 0.75, 0.1705], ["Si", 0.25, 0.5, 0.1705], ["Si", 0.5, 0.25, 0.1705], ["Si", 0.75, 0.0, 0.1705], ["Si", 0.5, 0.75, 0.1705], ["Si", 0.75, 0.5, 0.1705], ["Si", 0.125, 0.125, 0.1279], ["Si", 0.375, 0.375, 0.1279], ["Si", 0.125, 0.625, 0.1279], ["Si", 0.375, 0.875, 0.1279], ["Si", 0.625, 0.125, 0.1279], ["Si", 0.875, 0.375, 0.1279], ["Si", 0.625, 0.625, 0.1279], ["Si", 0.875, 0.875, 0.1279], ["Si", 0.9989, 0.0014, 0.0851], ["Si", 0.2528, 0.25, 0.0822], ["Si", 0.0056, 0.499, 0.0838], ["Si", 0.2498, 0.7514, 0.0881], ["Si", 0.4936, 0.0032, 0.0851], ["Si", 0.7519, 0.2469, 0.084], ["Si", 0.5049, 0.495, 0.0838], ["Si", 0.7497, 0.7496, 0.0849], ["Si", 0.1336, 0.3767, 0.0378], ["Si", 0.3765, 0.1249, 0.0373], ["Si", 0.1279, 0.8757, 0.0456], ["Si", 0.3753, 0.6298, 0.0468], ["Si", 0.63, 0.3693, 0.0389], ["Si", 0.8766, 0.1195, 0.0398], ["Si", 0.6162, 0.8726, 0.0449], ["Si", 0.8823, 0.632, 0.0424], ["Si", 0.9828, 0.2694, 0.9976], ["Si", 0.2579, 0.9769, 0.9984], ["Si", 0.0294, 0.7382, 0.0], ["Si", 0.2431, 0.5354, 0.9997], ["Si", 0.5346, 0.2134, 0.9944], ["Si", 0.7315, 0.9947, 0.0014], ["Si", 0.47, 0.7723, 0.002], ["Si", 0.7816, 0.4867, 0.0021], ["O", 0.026, 0.2622, 0.7494], ["O", 0.3042, 0.754, 0.4726], ["In", 0.3648, 0.9907, 0.7704], ["Be", 0.6439, 0.469, 0.514], ["O", 0.0567, 0.8573, 0.6991], ["O", 0.2311, 0.8078, 0.8984], ["Be", 0.0847, 0.2282, 0.8594], ["O", 0.4081, 0.7933, 0.7716], ["O", 0.4842, 0.256, 0.9503], ["Be", 0.2588, 0.7608, 0.7849], ["O", 0.6601, 0.9128, 0.5966], ["O", 0.886, 0.3828, 0.9905], ["O", 0.3651, 0.8734, 0.9871], ["O", 0.5785, 0.8427, 0.863], ["O", 0.8691, 0.7556, 0.6066], ["O", 0.2655, 0.3322, 0.5695], ["O", 0.0071, 0.6199, 0.7038], ["Be", 0.5076, 0.2266, 0.6453], ["O", 0.1272, 0.6359, 0.4424], ["O", 0.0004, 0.0506, 0.7798], ["Be", 0.5109, 0.771, 0.7385], ["Be", 0.904, 0.7865, 0.5562], ["Be", 0.1414, 0.144, 0.4921], ["O", 0.9756, 0.8048, 0.7769], ["O", 0.3892, 0.0568, 0.8365], ["Be", 0.3993, 0.8373, 0.6671], ["In", 0.5174, 0.5186, 0.6074], ["O", 0.9619, 0.4804, 0.4645], ["In", 0.6037, 0.0228, 0.8364], ["O", 0.2046, 0.8967, 0.7979], ["O", 0.1396, 0.1231, 0.8861], ["O", 0.9578, 0.3953, 0.5314], ["Be", 0.6074, 0.3025, 0.8454], ["O", 0.4057, 0.1221, 0.5523], ["Be", 0.5028, 0.4283, 0.7833], ["Be", 0.0854, 0.2701, 0.7044], ["Be", 0.2107, 0.8156, 0.7006], ["O", 0.0657, 0.1306, 0.6825], ["O", 0.6561, 0.1384, 0.4433], ["O", 0.8019, 0.5974, 0.8163], ["Be", 0.8904, 0.8884, 0.9352], ["Be", 0.8983, 0.9629, 0.8699], ["O", 0.5353, 0.2838, 0.8005], ["In", 0.4409, 0.6556, 0.5103], ["O", 0.2315, 0.2927, 0.7043], ["In", 0.7427, 0.5678, 0.7509], ["O", 0.8386, 0.8162, 0.8921], ["In", 0.3475, 0.2486, 0.8161], ["Be", 0.046, 0.7581, 0.7381], ["O", 0.2744, 0.6724, 0.8255], ["O", 0.6068, 0.703, 0.6174], ["O", 0.4859, 0.8209, 0.5462], ["Be", 0.28, 0.4785, 0.5682], ["O", 0.3522, 0.4184, 0.7753], ["Be", 0.9647, 0.482, 0.6991], ["O", 0.5448, 0.5329, 0.5462], ["In", 0.6307, 0.2055, 0.745], ["O", 0.2865, 0.7435, 0.6664], ["O", 0.8033, 0.0152, 0.8366], ["O", 0.1107, 0.2776, 0.4702], ["O", 0.0137, 0.8116, 0.9538], ["O", 0.5336, 0.2801, 0.6922], ["O", 0.7501, 0.0964, 0.5341], ["Be", 0.9762, 0.3457, 0.4841], ["O", 0.1733, 0.9892, 0.9542], ["O", 0.3087, 0.524, 0.6164], ["O", 0.9251, 0.0255, 0.9154], ["O", 0.0153, 0.2131, 0.9519], ["In", 0.5226, 0.7201, 0.8184], ["O", 0.0264, 0.3762, 0.6749], ["O", 0.064, 0.0261, 0.4742], ["Be", 0.1442, 0.2449, 0.5646], ["O", 0.7647, 0.5474, 0.5098], ["O", 0.41, 0.6169, 0.8875], ["O", 0.8767, 0.4288, 0.7334], ["O", 0.8424, 0.2591, 0.4685], ["O", 0.9688, 0.671, 0.5287], ["Be", 0.4002, 0.1147, 0.5035], ["O", 0.9376, 0.2129, 0.8495], ["Be", 0.6962, 0.5141, 0.8409], ["Be", 0.2938, 0.6064, 0.6591], ["O", 0.9446, 0.9314, 0.5488], ["In", 0.9344, 0.0117, 0.7157], ["In", 0.2612, 0.1079, 0.6836], ["O", 0.6406, 0.1054, 0.9845], ["O", 0.6377, 0.7438, 0.7607], ["O", 0.752, 0.7749, 0.544], ["O", 0.7065, 0.3357, 0.9271], ["Be", 0.9404, 0.354, 0.5753], ["In", 0.1465, 0.7084, 0.5155], ["In", 0.1848, 0.5019, 0.8193], ["Be", 0.2618, 0.417, 0.7335], ["O", 0.5582, 0.0379, 0.77], ["O", 0.2542, 0.5206, 0.6951], ["O", 0.1876, 0.7199, 0.7427], ["Be", 0.6995, 0.0298, 0.6203], ["O", 0.658, 0.3198, 0.519], ["Be", 0.6036, 0.6691, 0.6672], ["O", 0.0227, 0.915, 0.8485], ["Be", 0.8753, 0.2671, 0.7409], ["In", 0.9113, 0.2206, 0.6441], ["O", 0.9545, 0.4049, 0.8082], ["O", 0.824, 0.1806, 0.7047], ["Be", 0.8501, 0.313, 0.8202], ["O", 0.2398, 0.1417, 0.7702], ["Be", 0.2971, 0.6989, 0.8732], ["O", 0.6915, 0.7658, 0.4706], ["Be", 0.7439, 0.2184, 0.5022], ["Be", 0.6958, 0.7979, 0.7143], ["Be", 0.8817, 0.11, 0.8101], ["O", 0.5051, 0.3689, 0.8758], ["In", 0.2227, 0.9702, 0.8601], ["O", 0.3587, 0.3829, 0.4492], ["O", 0.425, 0.8934, 0.6229], ["Be", 0.7438, 0.6836, 0.5073], ["O", 0.3445, 0.1961, 0.6346], ["In", 0.3405, 0.945, 0.5679], ["O", 0.1804, 0.8833, 0.5429], ["O", 0.7704, 0.896, 0.9642], ["O", 0.7389, 0.6674, 0.6928], ["In", 0.9291, 0.7473, 0.8376], ["In", 0.9071, 0.7558, 0.6671], ["O", 0.7957, 0.8921, 0.7004], ["Be", 0.707, 0.4759, 0.9229], ["O", 0.5396, 0.5336, 0.6708], ["In", 0.2088, 0.3682, 0.6415], ["In", 0.8147, 0.1954, 0.9022], ["O", 0.0285, 0.5897, 0.8494], ["O", 0.8382, 0.0673, 0.612], ["O", 0.1833, 0.3204, 0.8411], ["O", 0.5297, 0.7869, 0.692], ["Be", 0.0066, 0.4017, 0.7643], ["Be", 0.858, 0.0309, 0.5649], ["Be", 0.5386, 0.8299, 0.6009], ["O", 0.5141, 0.7067, 0.957], ["Be", 0.5648, 0.2859, 0.9119], ["O", 0.7417, 0.5602, 0.9596], ["O", 0.4999, 0.3228, 0.6034], ["Be", 0.0518, 0.9177, 0.7979], ["O", 0.6114, 0.1348, 0.6296], ["In", 0.6698, 0.7472, 0.9157], ["In", 0.6659, 0.248, 0.5788], ["O", 0.3131, 0.9385, 0.7053], ["O", 0.6546, 0.5641, 0.8875], ["In", 0.6426, 0.9268, 0.5236], ["O", 0.5388, 0.5358, 0.4692], ["O", 0.8065, 0.2168, 0.7825], ["O", 0.2908, 0.1637, 0.4778], ["O", 0.5981, 0.445, 0.745], ["Be", 0.3791, 0.2393, 0.5845], ["Be", 0.5067, 0.5103, 0.8702], ["O", 0.6314, 0.1752, 0.8752], ["O", 0.1304, 0.632, 0.9882], ["O", 0.735, 0.3762, 0.8407], ["O", 0.1281, 0.4785, 0.7564], ["O", 0.8214, 0.3383, 0.6021], ["Be", 0.4157, 0.6112, 0.936], ["Be", 0.7291, 0.7743, 0.5942], ["Be", 0.9085, 0.5283, 0.5124], ["Be", 0.1522, 0.588, 0.7228], ["Be", 0.0723, 0.9846, 0.5344], ["Be", 0.0652, 0.0946, 0.928], ["O", 0.2755, 0.5805, 0.5357], ["O", 0.0555, 0.2903, 0.6], ["O", 0.3302, 0.5272, 0.9593], ["O", 0.5498, 0.5334, 0.8198], ["Be", 0.145, 0.8546, 0.9342], ["O", 0.4972, 0.0205, 0.4819], ["Be", 0.551, 0.421, 0.6997], ["O", 0.8836, 0.8854, 0.443], ["Be", 0.0987, 0.1533, 0.7696], ["Be", 0.924, 0.5219, 0.8279], ["O", 0.1223, 0.1247, 0.5413]]}, "structure_after_r2scan": {"lattice_angstrom": [[10.88, 0.0, 0.0], [0.0, 10.88, 0.0], [0.0, 0.0, 31.896]], "sites_fractional": [["Si", 0.995, 0.9754, 0.4299], ["Si", 0.2449, 0.2694, 0.4407], ["Si", 0.0194, 0.5308, 0.4222], ["Si", 0.2424, 0.7192, 0.425], ["Si", 0.5319, 0.0444, 0.43], ["Si", 0.7613, 0.2285, 0.4232], ["Si", 0.4701, 0.4619, 0.429], ["Si", 0.7668, 0.7908, 0.4266], ["Si", 0.1304, 0.3787, 0.3846], ["Si", 0.3703, 0.1381, 0.3887], ["Si", 0.1353, 0.8718, 0.386], ["Si", 0.3814, 0.6118, 0.3835], ["Si", 0.6294, 0.3704, 0.3874], ["Si", 0.8942, 0.1168, 0.3825], ["Si", 0.6224, 0.8901, 0.3849], ["Si", 0.8694, 0.6378, 0.3847], ["Si", 0.0062, 0.2545, 0.3412], ["Si", 0.2557, 0.0036, 0.3435], ["Si", 0.0028, 0.7538, 0.3416], ["Si", 0.2504, 0.4988, 0.34], ["Si", 0.5008, 0.2501, 0.3426], ["Si", 0.7538, 0.0037, 0.3406], ["Si", 0.5017, 0.7518, 0.343], ["Si", 0.7485, 0.5022, 0.3432], ["Si", 0.125, 0.125, 0.2985], ["Si", 0.375, 0.375, 0.2985], ["Si", 0.125, 0.625, 0.2985], ["Si", 0.375, 0.875, 0.2985], ["Si", 0.625, 0.125, 0.2985], ["Si", 0.875, 0.375, 0.2985], ["Si", 0.625, 0.625, 0.2985], ["Si", 0.875, 0.875, 0.2985], ["Si", 0.0, 0.0, 0.2558], ["Si", 0.25, 0.25, 0.2558], ["Si", 0.0, 0.5, 0.2558], ["Si", 0.25, 0.75, 0.2558], ["Si", 0.5, 0.0, 0.2558], ["Si", 0.75, 0.25, 0.2558], ["Si", 0.5, 0.5, 0.2558], ["Si", 0.75, 0.75, 0.2558], ["Si", 0.125, 0.375, 0.2132], ["Si", 0.375, 0.125, 0.2132], ["Si", 0.125, 0.875, 0.2132], ["Si", 0.375, 0.625, 0.2132], ["Si", 0.625, 0.375, 0.2132], ["Si", 0.875, 0.125, 0.2132], ["Si", 0.625, 0.875, 0.2132], ["Si", 0.875, 0.625, 0.2132], ["Si", 0.0, 0.25, 0.1705], ["Si", 0.25, 0.0, 0.1705], ["Si", 0.0, 0.75, 0.1705], ["Si", 0.25, 0.5, 0.1705], ["Si", 0.5, 0.25, 0.1705], ["Si", 0.75, 0.0, 0.1705], ["Si", 0.5, 0.75, 0.1705], ["Si", 0.75, 0.5, 0.1705], ["Si", 0.125, 0.125, 0.1279], ["Si", 0.375, 0.375, 0.1279], ["Si", 0.125, 0.625, 0.1279], ["Si", 0.375, 0.875, 0.1279], ["Si", 0.625, 0.125, 0.1279], ["Si", 0.875, 0.375, 0.1279], ["Si", 0.625, 0.625, 0.1279], ["Si", 0.875, 0.875, 0.1279], ["Si", 0.997, 0.0027, 0.0849], ["Si", 0.2505, 0.2501, 0.0818], ["Si", 0.0034, 0.4984, 0.0834], ["Si", 0.2487, 0.7517, 0.0881], ["Si", 0.4913, 0.0023, 0.0851], ["Si", 0.7493, 0.2477, 0.0835], ["Si", 0.5035, 0.495, 0.0837], ["Si", 0.7477, 0.7503, 0.085], ["Si", 0.1263, 0.3727, 0.0364], ["Si", 0.3709, 0.121, 0.0369], ["Si", 0.1226, 0.8729, 0.0457], ["Si", 0.3695, 0.6253, 0.0467], ["Si", 0.6235, 0.3671, 0.0376], ["Si", 0.8703, 0.1167, 0.039], ["Si", 0.6094, 0.8681, 0.0446], ["Si", 0.8754, 0.629, 0.0423], ["Si", 0.9704, 0.268, 0.9962], ["Si", 0.2511, 0.9718, 0.998], ["Si", 0.023, 0.7339, 0.0011], ["Si", 0.2348, 0.5324, 0.0001], ["Si", 0.5269, 0.2093, 0.994], ["Si", 0.7221, 0.9921, 0.0013], ["Si", 0.4608, 0.7684, 0.002], ["Si", 0.7736, 0.4855, 0.0011], ["O", 0.0115, 0.2531, 0.749], ["O", 0.3, 0.7474, 0.472], ["In", 0.3483, 0.9855, 0.7716], ["Be", 0.635, 0.462, 0.5122], ["O", 0.0426, 0.8502, 0.7003], ["O", 0.2159, 0.7972, 0.8993], ["Be", 0.0646, 0.2249, 0.8605], ["O", 0.393, 0.7877, 0.7717], ["O", 0.4691, 0.2465, 0.95], ["Be", 0.2452, 0.7553, 0.7851], ["O", 0.6483, 0.9036, 0.5959], ["O", 0.8774, 0.3835, 0.9869], ["O", 0.358, 0.8694, 0.9853], ["O", 0.5678, 0.8298, 0.8638], ["O", 0.8581, 0.747, 0.6068], ["O", 0.2554, 0.324, 0.5678], ["O", 0.9941, 0.6065, 0.701], ["Be", 0.4968, 0.2161, 0.6439], ["O", 0.1221, 0.6333, 0.4415], ["O", 0.9881, 0.0451, 0.7816], ["Be", 0.4952, 0.7653, 0.7381], ["Be", 0.8946, 0.7784, 0.5556], ["Be", 0.1372, 0.138, 0.4908], ["O", 0.9604, 0.8005, 0.7779], ["O", 0.3741, 0.046, 0.8389], ["Be", 0.3798, 0.8197, 0.6655], ["In", 0.5072, 0.5086, 0.6071], ["O", 0.9596, 0.4745, 0.464], ["In", 0.5899, 0.0103, 0.838], ["O", 0.1893, 0.8896, 0.7987], ["O", 0.1215, 0.1172, 0.8853], ["O", 0.9522, 0.387, 0.5307], ["Be", 0.5909, 0.2913, 0.8448], ["O", 0.3966, 0.1128, 0.5508], ["Be", 0.4832, 0.4177, 0.7835], ["Be", 0.0719, 0.2599, 0.7041], ["Be", 0.1941, 0.8093, 0.7002], ["O", 0.0535, 0.121, 0.6822], ["O", 0.652, 0.1342, 0.4415], ["O", 0.786, 0.5888, 0.8163], ["Be", 0.878, 0.8805, 0.9362], ["Be", 0.8839, 0.9545, 0.8706], ["O", 0.5153, 0.2734, 0.8006], ["In", 0.432, 0.6464, 0.5105], ["O", 0.2181, 0.2836, 0.7039], ["In", 0.7237, 0.5527, 0.7515], ["O", 0.8261, 0.8067, 0.8931], ["In", 0.3326, 0.2402, 0.8226], ["Be", 0.0355, 0.7603, 0.7403], ["O", 0.2634, 0.6667, 0.8256], ["O", 0.5951, 0.6949, 0.6177], ["O", 0.4757, 0.8134, 0.5456], ["Be", 0.2675, 0.4701, 0.5677], ["O", 0.3336, 0.4126, 0.7761], ["Be", 0.9485, 0.4707, 0.6978], ["O", 0.5392, 0.5255, 0.5461], ["In", 0.6116, 0.1948, 0.746], ["O", 0.2596, 0.7357, 0.6643], ["O", 0.79, 0.0027, 0.8363], ["O", 0.1056, 0.2699, 0.4686], ["O", 0.0009, 0.8064, 0.9549], ["O", 0.5187, 0.2668, 0.6909], ["O", 0.7412, 0.0881, 0.5324], ["Be", 0.9737, 0.3387, 0.4831], ["O", 0.1645, 0.9831, 0.9537], ["O", 0.294, 0.5143, 0.6161], ["O", 0.9108, 0.0171, 0.9156], ["O", 0.9928, 0.21, 0.9493], ["In", 0.5004, 0.7111, 0.82], ["O", 0.012, 0.3644, 0.6744], ["O", 0.0588, 0.0181, 0.4738], ["Be", 0.1347, 0.2372, 0.5634], ["O", 0.758, 0.539, 0.5079], ["O", 0.3948, 0.6076, 0.8875], ["O", 0.8603, 0.4184, 0.7324], ["O", 0.8369, 0.2537, 0.4677], ["O", 0.9601, 0.6638, 0.5281], ["Be", 0.394, 0.1056, 0.5019], ["O", 0.917, 0.2073, 0.8508], ["Be", 0.678, 0.506, 0.8404], ["Be", 0.2723, 0.5978, 0.6583], ["O", 0.9343, 0.9231, 0.547], ["In", 0.9227, 0.007, 0.7175], ["In", 0.2494, 0.0981, 0.6829], ["O", 0.6362, 0.1044, 0.9819], ["O", 0.6221, 0.7364, 0.761], ["O", 0.7422, 0.7646, 0.5439], ["O", 0.6875, 0.3308, 0.926], ["Be", 0.9321, 0.3455, 0.5747], ["In", 0.1383, 0.7012, 0.5139], ["In", 0.1738, 0.4956, 0.8182], ["Be", 0.2458, 0.4092, 0.7336], ["O", 0.5425, 0.0275, 0.771], ["O", 0.2385, 0.513, 0.6951], ["O", 0.172, 0.7119, 0.7431], ["Be", 0.6886, 0.0211, 0.6189], ["O", 0.6493, 0.3121, 0.5173], ["Be", 0.5882, 0.6618, 0.6684], ["O", 0.0087, 0.9065, 0.8496], ["Be", 0.8594, 0.2579, 0.7406], ["In", 0.9, 0.2101, 0.6435], ["O", 0.935, 0.3947, 0.8076], ["O", 0.8122, 0.1723, 0.7039], ["Be", 0.8309, 0.3038, 0.8205], ["O", 0.2262, 0.1387, 0.7736], ["Be", 0.2809, 0.6902, 0.8741], ["O", 0.6901, 0.7616, 0.4699], ["Be", 0.737, 0.211, 0.501], ["Be", 0.7021, 0.7853, 0.7215], ["Be", 0.8652, 0.1018, 0.8113], ["O", 0.4831, 0.3557, 0.8743], ["In", 0.2077, 0.9616, 0.8622], ["O", 0.3566, 0.3747, 0.4473], ["O", 0.4099, 0.8807, 0.6222], ["Be", 0.7386, 0.6756, 0.5065], ["O", 0.3289, 0.1865, 0.6327], ["In", 0.329, 0.9367, 0.5671], ["O", 0.1705, 0.8764, 0.5404], ["O", 0.7579, 0.8911, 0.9641], ["O", 0.7254, 0.6618, 0.6949], ["In", 0.912, 0.7396, 0.8384], ["In", 0.8952, 0.7467, 0.6677], ["O", 0.7876, 0.8835, 0.7034], ["Be", 0.6905, 0.4697, 0.9227], ["O", 0.5363, 0.5182, 0.6698], ["In", 0.1968, 0.3563, 0.6409], ["In", 0.8009, 0.1887, 0.9058], ["O", 0.0155, 0.5827, 0.8461], ["O", 0.8276, 0.0585, 0.6105], ["O", 0.1649, 0.3168, 0.8423], ["O", 0.4974, 0.7644, 0.691], ["Be", 0.9906, 0.3921, 0.7644], ["Be", 0.8479, 0.0228, 0.5634], ["Be", 0.5265, 0.8211, 0.6007], ["O", 0.5022, 0.6999, 0.9568], ["Be", 0.5475, 0.2774, 0.9116], ["O", 0.7312, 0.5577, 0.9579], ["O", 0.4883, 0.3126, 0.602], ["Be", 0.0381, 0.9122, 0.7999], ["O", 0.6001, 0.1259, 0.6277], ["In", 0.6596, 0.7358, 0.9176], ["In", 0.6551, 0.2398, 0.5772], ["O", 0.2943, 0.9293, 0.7059], ["O", 0.635, 0.5531, 0.887], ["In", 0.6332, 0.9162, 0.5221], ["O", 0.5325, 0.5284, 0.4695], ["O", 0.791, 0.206, 0.7821], ["O", 0.2853, 0.1559, 0.4762], ["O", 0.5804, 0.4295, 0.7449], ["Be", 0.3678, 0.2303, 0.5829], ["Be", 0.4895, 0.4998, 0.87], ["O", 0.6193, 0.1668, 0.875], ["O", 0.1257, 0.6317, 0.987], ["O", 0.7142, 0.3683, 0.8385], ["O", 0.1105, 0.47, 0.756], ["O", 0.8119, 0.3281, 0.6007], ["Be", 0.4038, 0.605, 0.9363], ["Be", 0.7179, 0.7648, 0.5942], ["Be", 0.9016, 0.5196, 0.5114], ["Be", 0.1333, 0.5805, 0.7221], ["Be", 0.062, 0.9774, 0.5306], ["Be", 0.0473, 0.0891, 0.9272], ["O", 0.2655, 0.5725, 0.5353], ["O", 0.0464, 0.281, 0.5992], ["O", 0.3191, 0.519, 0.9589], ["O", 0.5319, 0.5243, 0.8191], ["Be", 0.1334, 0.8464, 0.9359], ["O", 0.4931, 0.0133, 0.4802], ["Be", 0.5377, 0.4069, 0.699], ["O", 0.88, 0.8822, 0.4414], ["Be", 0.0859, 0.1485, 0.7716], ["Be", 0.9087, 0.5133, 0.8269], ["O", 0.1144, 0.1177, 0.5398]]}, "definitions": "The barrier for holes is the channel's valence edge less the insulator's, and that for electrons is the insulator's conduction edge less the channel's. By our own rule, the glass's valence edge passes over one filled level for every 20 anions, which in oxides usually puts it 0.2 to 0.7 eV under the highest, and with nitrogen can put it further. Its conduction edge passes over up to as many empty levels that are spread over fewer than ten atoms.", "notes_on_the_results": {"why_null": "Most of this design's stacks have no gap, so charge can cross their interfaces and pin the line-up. The mean barriers are left null, as are those of each stack with no gap."}, "run_times": ["r²SCAN and HSE06 on the channel's crystal in our DFT code (8 atoms): 26 s on 16 vCPUs (Intel Xeon).", "melt, quench and vibrations of the glass with PET-MAD, 6 runs (142 atoms): 2,126 to 3,503 s each on 4 vCPUs (AMD EPYC, Intel Xeon).", "r²SCAN relaxation of the glass in our DFT code, 6 runs (142 atoms): 213 to 849 s each on 16 vCPUs (AMD EPYC).", "levels of the glass in our DFT code, once with HSE06 and twice with dielectric-dependent PBE0, 6 runs (142 atoms): 196 to 513 s each on 16 vCPUs (AMD EPYC).", "melt and quench of the insulator on the channel with PET-MAD, 10 runs (261 atoms): 742 to 6,594 s each on 16 vCPUs (AMD EPYC, Intel Xeon).", "r²SCAN relaxation of the stack in our DFT code, 10 runs (261 atoms): 170 to 420 s each on 16 vCPUs (AMD EPYC, Intel Xeon)."]}